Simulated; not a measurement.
{"formula": "(H3O)SO3Cl", "space_group": "Pnma", "property": "refractive index and optical absorption", "method": {"name": "r²SCAN+rVV10 by independent particles, moved to HSE06's gap, without excitons, local fields, phonons or spin–orbit coupling", "program": "dft", "known_error": "In our tests on three crystals of molecules or rare-gas atoms the refractive index was 6 to 9% too high, partly because their relaxed cells are denser than the measured ones."}, "notes": ["The onsets rest on HSE06's gap, which is too narrow in such crystals, and leave out excitons, which lower a real edge and so take back much of that error, or reverse it. In our two tests, that gap lay 0.3 and 0.4 eV above the measured edge of absorption.", "The remaining notes are on the crystal's structure and ground state.", "In a crystal of molecules, the gap in r²SCAN+rVV10 was typically 35 to 45% narrower than by G₀W₀ in our tests."], "structure": {"cell": {"a": 8.559, "b": 6.277, "c": 8.076}, "sites": [["H", "4c", 0.2368, 0.25, 0.0332], ["H", "8d", 0.1118, 0.12, 0.1545], ["S", "4c", 0.4777, 0.25, 0.78], ["Cl", "4c", 0.1382, 0.25, 0.5287], ["O", "4c", 0.1808, 0.25, 0.142], ["O", "4c", 0.3283, 0.25, 0.8628], ["O", "8d", -0.0119, 0.5571, 0.1873]], "relaxed_in": "r²SCAN+rVV10", "starting_structure": "a guess, made by putting other elements into another crystal's structure, and relaxing or resizing it with learned potentials"}, "values": {"refractive_index_at_long_wavelengths": 1.6, "electronic_permittivity": 2.56, "refractive_index_at_589_nm": 1.61, "refractive_index_at_589_nm_by_polarisation": {"along a": 1.63, "along b": 1.58, "along c": 1.63}, "birefringence_at_long_wavelengths": 0.047, "birefringence_at_589_nm": 0.053, "abbe_number": 59, "onset_of_direct_absorption_at_1_per_μm_eV": 6.78, "onset_above_band_gap_eV": 0.38, "onset_of_direct_absorption_at_10_per_μm_eV": 7.11, "direct_absorption_at_589_nm_per_μm": 0, "efficiency_of_an_ideal_solar_cell_0.5_μm_thick_by_direct_absorption_percent": 0.0}, "ground_state": {"method": "r²SCAN+rVV10", "program": "dft", "energy_above_hull_meV_per_atom": 0, "magnetic_order": "none"}, "notes_on_the_results": {"notes": ["Every transition is moved up by 1.30 eV, which makes the least direct gap 6.40 eV, as in HSE06. That is also its band gap.", "The transition across r²SCAN+rVV10's least direct gap, at Γ, is forbidden or nearly so: its Kane energy 2|p|²/m is under 0.01 eV. The first transition at that point whose mean Kane energy is 1 eV or more lies 1.33 eV higher.", "Direct absorption that is under 1 per μm, but can still matter in a thick piece, begins at the least direct gap of 6.40 eV.", "Some polarisation reaches 1 per μm at 6.73 eV, and at 6.89 eV all of them do, a spread of 0.16 eV. By axis, it is first reached at 6.73 eV along a, 6.89 eV along b and 6.80 eV along c.", "Up to 13 eV, the mean ε₂, smoothed by 0.1 eV, has peaks of 0.65 at 7.2 eV, 4.9 at 8.3 eV and 3.1 at 10.8 eV."]}, "run_times": {"this_property": ["HSE06 single point with band energies (36 atoms, 3×3×3 k-mesh, bands at 7 k-points): 44 s on 16 vCPUs (Intel Xeon).", "r²SCAN+rVV10 single point with independent-particle optics (36 atoms, 54 k-points, 178 bands, k·p interpolation between the k-points): 32 s on 16 vCPUs (Intel Xeon).", "r²SCAN+rVV10 single point with independent-particle optics (36 atoms, 54 k-points, 1 k-point for the optics, 64 empty bands): 31 s on 16 vCPUs (Intel Xeon).", "Together these used 29 vCPU-minutes."]}}